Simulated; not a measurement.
{"formula": "KSmTe2", "space_group": "R-3m", "property": "dielectric response", "method": {"name": "r²SCAN perturbation theory for the field, and r²SCAN+rVV10 finite displacements for the vibrations, at 0 K", "program": "our DFT code", "known_error": "In our tests against measurements, in r²SCAN, electronic permittivities of main-group and closed-shell compounds were typically 4% too high (65 crystals), and static ones under 20 were 4% off (85, mostly measured at room temperature), but no tested crystal had 4f in the core without being an oxide."}, "notes": ["In our tests on crystals that have gaps under 1.5 eV and no Pb or Bi, the electronic permittivity was up to 40% off.", "The indices and the reflectance, at normal incidence, hold well below the gap and above the vibrations, and the polarisability is by Clausius and Mossotti's relation. A single permittivity is a mean over directions, and the single index and the reflectance follow from the mean electronic permittivity. The principal indices are listed lowest first, and the birefringence is their spread.", "Tensors have x along a and y in the plane of a and b, and a Born tensor is that of the atom at its site's listed position, with a row for each direction of the field.", "The listed frequencies are harmonic, at Γ and transverse, with each degenerate set given once. Stability away from Γ wasn't calculated.", "The values leave out spin–orbit coupling.", "The remaining notes are on the crystal's structure and ground state.", "Sm is calculated as trivalent, with its 4f electrons held in the core, so their moment and levels are left out. Its PAW file is pslibrary's, regenerated with an added f projector that was set by agreement with VASP.", "Sm's empty 4f level may really lie below the conduction band, and narrow the gap.", "The gap in r²SCAN+rVV10 is typically 20 to 30% too narrow, by our tests.", "With spin–orbit coupling a gap in r²SCAN+rVV10 is usually too narrow, so it needn't be nearer the real one than the gap without.", "The ground state's values with spin–orbit coupling are our DFT code's without it, plus the changes that VASP finds in r²SCAN, since our DFT code can't add it with our PAW files that hold 4f electrons in the core."], "caution": "The crystal's structure or ground state is in some doubt; see the notes after the results.", "values": {"static_permittivity": 12.5, "electronic_permittivity": 6.09, "ionic_permittivity": 6.45, "refractive_index": 2.47, "principal_refractive_indices": [2.18, 2.599, 2.599], "birefringence": 0.419, "reflectance_below_the_gap": 0.179, "electronic_polarisability_Å3_per_formula_unit": 21.6, "static_permittivity_tensor": [[15.0, 0, 0], [0, 15.0, 0], [0, 0, 7.57]], "electronic_permittivity_tensor": [[6.76, 0, 0], [0, 6.76, 0], [0, 0, 4.75]], "born_charges_e": [{"site": "K", "mean": 1.25, "tensor": [[0.99, 0, 0], [0, 0.99, 0], [0, 0, 1.77]]}, {"site": "Sm", "mean": 3.61, "tensor": [[4.55, 0, 0], [0, 4.55, 0], [0, 0, 1.74]]}, {"site": "Te", "mean": -2.43, "tensor": [[-2.77, 0, 0], [0, -2.77, 0], [0, 0, -1.76]]}], "infrared_active_frequencies_cm-1": [92, 114, 134, 152], "permittivity_that_each_adds": [1.53, 3.98, 0.91, 0.03], "other_optical_frequencies_cm-1": [95, 118], "highest_polar_longitudinal_frequency_cm-1": 170}, "structure": {"cell": {"a": 4.53, "c": 24.323}, "sites": [["K", "3a", 0, 0, 0], ["Sm", "3b", 0, 0, 0.5], ["Te", "6c", 0, 0, 0.2386]], "relaxed_in": "r²SCAN+rVV10", "starting_structure": "a calculated one from the Materials Project"}, "ground_state": {"method": "r²SCAN+rVV10", "program": "our DFT code", "energy_above_hull_meV_per_atom": 0, "magnetic_order_without_4f_moments": "none"}, "notes_on_the_results": {"notes": ["Of the 6.45 that the ions add to the mean permittivity, 3.98 comes from the vibration at 114 cm⁻¹ (kinetic energy 45% K, 36% Te and 19% Sm), 1.53 from that at 92 cm⁻¹ (47% Sm and 46% K) and 0.91 from that at 134 cm⁻¹ (72% K and 24% Te). The polar vibrations' mean frequency, weighted by what each adds and taken over inverse squares, is 109 cm⁻¹.", "The lowest optical vibration's kinetic energy is 47% Sm and 46% K, and the highest one's 62% Sm, 19% K and 19% Te.", "The structure's symmetry forbids piezoelectricity.", "The remaining notes are on the crystal's structure and ground state.", "The ground state's band edges weren't searched for again with spin–orbit coupling, so its gap with that may be too wide."]}, "run_times": {"this_property": ["Our DFT code, r²SCAN+rVV10 finite-difference Γ-point phonons with their ground state (4 atoms, 108 k-points): 99 s on 16 vCPUs (AMD EPYC).", "Our DFT code, r²SCAN DFPT permittivity and Born charges with their ground state (4 atoms, 108 k-points, 864-point k-mesh for the field's response in a reduced basis, 1,176-point k-mesh for the sum of the electric susceptibility): 3.9 min on 4 vCPUs (AMD EPYC).", "Together these used 42 vCPU-minutes."]}}